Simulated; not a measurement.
{"formula": "Ca2Pd2AgAu5", "space_group": "P4/mbm", "property": "relaxed structure and formation energy", "method": {"name": "r²SCAN", "program": "dft", "known_error": "On alloys and other crystals with few anions or none in our tests, it missed measured formation enthalpies by 0.05 eV per atom and volumes by 1.5% on average. Its competing phases and elements may have used any of our builds. Put on one zero, their energies agreed within 0.13 meV per atom in nine of ten, but about one magnetic run in fifty ended in another state."}, "notes": ["A learned potential took the relaxation's first steps, and DFT finished it. No distortion of lower symmetry was looked for, except any that an order of spins or orbitals brings, so the crystal may be unstable against one.", "The values with spin–orbit coupling rest on a further run, with no atom moved. All the others leave it out.", "The hull is built from a list of measured and predicted phases of these elements, in the same method. Most of those were relaxed by a learned potential and then loosely by DFT, which in a few left the potential's cell as it was.", "In our tests the cohesive energies of 22 transition metals missed by 0.4 eV per atom on average, and a compound carries its elements' errors in proportion.", "The states at the Fermi level are averaged over about 0.1 eV.", "A label such as Au1 counts that element's sites, in the structure's order.", "Our list of phases has no other structure of this formula, so none was compared."], "values": {"formation_energy_eV_per_atom": -0.527, "energy_above_hull_meV_per_atom": 20, "cohesive_energy_eV_per_atom": 3.76, "band_gap_eV": 0.0, "states_at_fermi_level_per_eV_per_atom": 0.25, "unenhanced_sommerfeld_coefficient_mJ_per_K2_per_mol_of_atoms": 0.58, "density_g_per_cm3": 11.87, "volume_Å3_per_atom": 19.38, "magnetic_order": "none", "formation_energy_with_spin_orbit_eV_per_atom": -0.528, "band_gap_with_spin_orbit_eV": 0.0, "states_at_fermi_level_with_spin_orbit_per_eV_per_atom": 0.26, "dimensions_of_bonding": 3, "is_polar": false, "nearest_neighbours_Å": {"Ca–Pd": 2.72, "Pd–Au": 2.72, "Ag–Au": 2.92}, "neighbours": {"Ca": "3 Pd (1 at 2.72 and 2 at 2.90 Å), 10 Au (2 at 3.16, 4 at 3.30 and 4 at 3.33 Å) and 2 Ag at 3.54 Å", "Pd": "6 Au (2 at 2.72 and 4 at 2.75 Å) and 3 Ca (1 at 2.72 and 2 at 2.90 Å)", "Ag": "8 Au at 2.92 Å and 4 Ca at 3.54 Å", "Au1": "4 Pd at 2.72 Å, 4 Au at 2.93 Å and 4 Ca at 3.16 Å", "Au2": "2 Pd at 2.75 Å, 4 Au (2 at 2.85, 1 at 2.93 and 1 at 3.18 Å), 2 Ag at 2.92 Å and 4 Ca (2 at 3.30 and 2 at 3.33 Å)"}, "shortest_distances_of_other_pairs_Å": {"Pd–Pd": 3.4, "Pd–Ag": 3.78}, "lowest_mixture_of_other_formulas": [{"formula": "Ca2Pd3Au4", "space_group": "Fmmm", "share_of_atoms": 0.6, "formation_energy_eV_per_atom": -0.624, "structure_is_from": "Alexandria"}, {"formula": "Ca2Au7", "space_group": "Cmcm", "share_of_atoms": 0.2, "formation_energy_eV_per_atom": -0.571, "structure_is_by_analogy": true}, {"formula": "Ag3Au", "space_group": "Pm-3m", "share_of_atoms": 0.133, "formation_energy_eV_per_atom": -0.059, "structure_is_from": "the Materials Project"}, {"formula": "CaAu2", "space_group": "Imma", "share_of_atoms": 0.067, "formation_energy_eV_per_atom": -0.763, "structure_is_from": "the Materials Project"}], "energy_above_that_mixture_meV_per_atom": 20}, "structure": {"cell": {"a": 9.567, "c": 4.234}, "sites": [["Ca", "4g", 0.1734, 0.6734, 0], ["Pd", "4g", 0.3744, 0.8744, 0], ["Ag", "2a", 0, 0, 0], ["Au", "2c", 0, 0.5, 0.5], ["Au", "8j", 0.0638, 0.2009, 0.5]], "relaxed_in": "r²SCAN", "before_relaxation": {"source": "a calculated one from the Alexandria database", "space_group": "P4/mbm", "cell": {"a": 9.695, "c": 4.258}, "sites": [["Ca", "4g", 0.1728, 0.6728, 0], ["Pd", "4g", 0.3746, 0.8746, 0], ["Ag", "2a", 0, 0, 0], ["Au", "2c", 0, 0.5, 0.5], ["Au", "8j", 0.067, 0.2, 0.5]]}}, "notes_on_the_results": {"notes": ["The formation energy is relative to fcc Ca, fcc Pd (ferromagnetic in r²SCAN, unlike the real metal; the moments lower that metal by about 10 meV per Pd atom), fcc Ag and fcc Au.", "No lower state came from starting with parallel spins.", "Its electrons could fill whole bands, but these overlap the next by at least 1.40 eV."]}, "run_times": {"relaxation_and_ground_state": ["The learned potential PET-MAD, first guess at the structure, which DFT may not use (20 atoms): 16 s on 4 vCPUs (AMD EPYC).", "r²SCAN single point, 4 runs (20 atoms): from 37 s (80 k-points, light settings) to 67 s (80 k-points, spin-polarised, light settings) on 4 vCPUs (Intel Xeon), summing to 3.1 min.", "r²SCAN single point (20 atoms, 224 k-points): 26 s on 16 vCPUs (Intel Xeon).", "r²SCAN relaxation, 2 runs (20 atoms): 34 s (108 k-points, 7 steps) and 46 s (224 k-points, 4 steps) on 16 vCPUs (Intel Xeon).", "r²SCAN single point with band energies (20 atoms, 108 k-points, bands at 90 k-points): 44 s on 16 vCPUs (Intel Xeon).", "r²SCAN single point with density of states (20 atoms, 63 k-points, 504-point k-mesh for the density of states): 22 s on 16 vCPUs (Intel Xeon).", "r²SCAN+SOC single point with density of states (20 atoms, 63 k-points, 504-point k-mesh for the density of states): 1.8 min on 16 vCPUs (Intel Xeon).", "Together these used 88 vCPU-minutes."]}}